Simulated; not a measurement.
{"formula": "Ir3Ge7", "space_group": "Im-3m", "property": "surface energy and work function", "of": {"face": "(2 1 1)", "terminations": ["4 Ge, with 2 Ge at 0.89 Å beneath it as cut", "2 Ge, with Ir3Ge3 at 0.30 Å beneath it as cut"]}, "method": {"name": "r²SCAN on a slab", "program": "dft", "known_error": "In our r²SCAN tests, work functions were 0.2 eV too low on average and up to 0.7 (37 faces of 16 crystals), and five elements' mean surface energies within 21% of measurement; compounds' are untested."}, "notes": ["The surface stress is rough: in our test on one face of a metal, it went from 0.8 to 1.9 N/m with the mesh and the thickness.", "The cut breaks 16.2 Ir–Ge (2.55 to 2.58 Å), 6.5 Ge–Ge (2.49 to 2.91 Å) and 1.1 Ir–Ir (2.79 Å) bonds per nm², for the two new faces together.", "The slab's two sides differ, so its energy and stress are their means, and any pair of numbers is in the order of the terminations.", "The slab is bare and stoichiometric. A learned potential (PET-OMat) chose its cut and starting positions, from which r²SCAN relaxed it, with its middle held. A reconstruction may have been missed, and no other thickness was tried.", "The values leave out spin–orbit coupling."], "caution": "Some of these results are doubtful; see the notes after them.", "structure": {"cell": {"a": 8.704}, "sites": [["Ir", "12e", 0.3398, 0, 0], ["Ge", "12d", 0.25, 0, 0.5], ["Ge", "16f", 0.1673, 0.1673, 0.1673]], "relaxed_in": "r²SCAN", "starting_structure": "a calculated one from the Materials Project", "slab": {"atoms": 60, "thickness_A": 10.7, "surface_cell": {"a": 7.54, "b": 12.31, "gamma": 90.0}}}, "values": {"mean_surface_energy_J_per_m2": 1.06, "work_function_eV": [4.89, 4.62], "mean_tensile_surface_stress_averaged_over_directions_N_per_m": 0.9, "outer_atoms_move_out_from_slab_middle_A": [{"Ge": {"least": -0.28, "greatest": 0.18}}, {"Ge": -0.04}]}, "ground_state": {"method": "r²SCAN", "program": "dft", "energy_above_hull_meV_per_atom": 10, "magnetic_order": "none"}, "notes_on_the_results": {"notes": ["Relaxing moves Ge atoms by up to 1.0 Å, so the values are of a face that has rearranged, and may no longer end as it was cut.", "Another cut of this face gives 0.94 J/m².", "The remaining notes are on the crystal's structure and ground state.", "Spin–orbit coupling takes the ground state's density of states at the Fermi level from 0.07 to 0.13 per eV per atom."]}, "run_times": {"this_property": ["The learned potential PET-OMat, first guess at the structure, which DFT may not use (20 atoms): 8 s on 4 vCPUs (AMD EPYC).", "The learned potential PET-OMat, screening and relaxations of candidate slabs, 4 runs (at most 112 atoms): from 60 s (1 face) to 4.5 min (7 faces) on 16 vCPUs (AMD EPYC), summing to 8.1 min.", "r²SCAN relaxation in a fixed cell, 6 runs (cell with vacuum): from 43 s (40 atoms, 25 k-points, 8 steps) to 3.2 min (60 atoms, 15 k-points, 10 steps) on 16 vCPUs (AMD EPYC), summing to 11 min.", "r²SCAN single point, 9 runs: from 35 s (40 atoms, 64 k-points, cell with vacuum) to 2.7 min (20 atoms, 760 k-points) on 16 vCPUs, summing to 15 min.", "Together these used 8.9 vCPU-hours.", "These runs were for 6 cuts of its faces together."]}}